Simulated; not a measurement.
{"material": "amorphous La₀.₉Be₀.₁O₀.₈₈N₀.₃₈ on GaN", "family": "amorphous insulators on GaN and silicon carbide", "design": {"channel": "GaN", "host": "La", "guest": "Be", "share": 0.1, "nitrogen": 0.3}, "what": "one cell of amorphous La₀.₉Be₀.₁O₀.₈₈N₀.₃₈", "formula": "Be4La38N16O37", "method": "Quenched from the melt with the learned potential PET-MAD, which also gave the vibrations, and relaxed with its cell in r²SCAN (our DFT code). The gap with vibrations is from one snapshot, so its difference from the gap at rest is noisy. A gap is at Γ. It passes over one filled level for every 20 anions, and up to as many empty ones that are spread over fewer than ten atoms. The optical permittivity is from r²SCAN in VASP.", "check_against_measurements": {"summary": "Barriers for holes were compared with 18 photoemission values from three groups, mostly of simple oxides on GaN. A change of insulator within one group's values was 0.63 eV off, against 1.03 eV for predicting no change, but among the metal oxides alone it was hardly better than predicting no change. Barriers for electrons failed the same check (1.6 eV off, no better than no change), and oxynitrides, the interface's own dipole and the other properties are unchecked.", "properties": {"barrier for holes": {"bar": "missed, with an error in a change of 0.63 eV, where 0.5 was allowed and predicting no change gives 1.03", "least_change_taken_as_resolved": "0.65 eV"}}, "failed": {"barrier for electrons": "an error in a change of 1.63 eV, against a bar of 0.50 and 1.60 for predicting no change"}}, "known_limit": "Against 12 measured cases on GaN and SiC, ten of this method's conduction edges were within about 0.8 eV, as often high as low. MgO's was about 3 eV too low, and that of an oxide of Al and Ti 1.5 eV too high. So a change in the barrier for electrons between insulators was no better than predicting none.", "caveats": ["By our own rule, a cell is partly crystallised if its cations' strongest Bragg peak is over half a perfect crystal's. Glassy ones have 0.15 to 0.4 of it, and some lie between.", "The hybrid's gaps of these glasses can miss those of real films by about 2 eV either way. Silica's is 9.9 eV against a measured 8.9 (Afanas'ev and Stesmans, 2000), and MgO's barriers on GaN are 2.3 eV for holes and 0.1 for electrons, against a measured 1.2 and 2.8 (Supardan and colleagues, 2019)."], "quench_ps": 14.4, "partly_crystallised": false, "density_g_cm3": 5.645, "optical_permittivity_zz": 4.846, "gap_ev": {"r2scan": 1.953, "hse06": 2.668, "dielectric_dependent_pbe0": 3.096, "dielectric_dependent_pbe0_with_vibrations": 2.906}, "cations": {"Be": {"anions_around": 3.25, "median_bond_angstrom": 1.648}, "La": {"anions_around": 5.579, "median_bond_angstrom": 2.461}}, "largest_force_left_ev_angstrom": 0.041, "structure_from_learned_potential": {"lattice_angstrom": [[12.17, 0.0, 0.0], [0.0, 12.17, 0.0], [0.0, 0.0, 12.17]], "sites_fractional": [["La", 0.5009, 0.3495, 0.6464], ["La", 0.0153, 0.5258, 0.8755], ["O", 0.6173, 0.1396, 0.982], ["N", 0.0313, 0.527, 0.2338], ["La", 0.9686, 0.0488, 0.2571], ["O", 0.7806, 0.2572, 0.7611], ["N", 0.5506, 0.9827, 0.1792], ["O", 0.3018, 0.3809, 0.6987], ["O", 0.7927, 0.9299, 0.6502], ["La", 0.5405, 0.549, 0.0711], ["O", 0.9707, 0.0689, 0.6987], ["N", 0.7655, 0.4314, 0.4446], ["O", 0.4781, 0.5588, 0.8525], ["La", 0.195, 0.8789, 0.3379], ["La", 0.7132, 0.7534, 0.2279], ["La", 0.6821, 0.9636, 0.0227], ["O", 0.6027, 0.2292, 0.5457], ["La", 0.0361, 0.3606, 0.1153], ["O", 0.9073, 0.2576, 0.5681], ["N", 0.4782, 0.7307, 0.5658], ["La", 0.8602, 0.5688, 0.3484], ["La", 0.8797, 0.2798, 0.3831], ["La", 0.101, 0.0859, 0.5517], ["La", 0.6784, 0.0512, 0.317], ["O", 0.8471, 0.0829, 0.427], ["La", 0.8149, 0.4144, 0.6359], ["O", 0.9683, 0.3408, 0.9428], ["N", 0.1674, 0.6019, 0.8038], ["N", 0.4342, 0.2256, 0.3248], ["O", 0.5842, 0.932, 0.8463], ["La", 0.2106, 0.0215, 0.0147], ["Be", 0.2791, 0.2545, 0.6897], ["O", 0.6122, 0.5555, 0.2473], ["La", 0.435, 0.8262, 0.1495], ["O", 0.2692, 0.988, 0.4791], ["O", 0.925, 0.6826, 0.8032], ["La", 0.6703, 0.3106, 0.9156], ["La", 0.317, 0.8401, 0.6116], ["O", 0.6442, 0.6864, 0.7733], ["O", 0.0179, 0.8301, 0.609], ["O", 0.3427, 0.8917, 0.9974], ["O", 0.076, 0.6545, 0.0557], ["La", 0.134, 0.3921, 0.5684], ["La", 0.9663, 0.8383, 0.0805], ["N", 0.9959, 0.4356, 0.7054], ["N", 0.6037, 0.7546, 0.052], ["La", 0.9822, 0.2452, 0.7792], ["La", 0.7731, 0.6837, 0.9223], ["La", 0.3488, 0.3459, 0.9493], ["O", 0.0399, 0.9557, 0.4068], ["O", 0.6202, 0.0001, 0.4942], ["La", 0.6062, 0.8745, 0.6447], ["O", 0.6388, 0.4764, 0.7072], ["Be", 0.9851, 0.6143, 0.1434], ["La", 0.0535, 0.6469, 0.6278], ["N", 0.2266, 0.3846, 0.104], ["La", 0.2507, 0.2908, 0.3], ["O", 0.3303, 0.7706, 0.7865], ["La", 0.8754, 0.8773, 0.4852], ["La", 0.3327, 0.5767, 0.7192], ["O", 0.4494, 0.9728, 0.6602], ["N", 0.1229, 0.9527, 0.1752], ["La", 0.4656, 0.0907, 0.8294], ["O", 0.3142, 0.7349, 0.2834], ["La", 0.4951, 0.764, 0.8803], ["La", 0.9449, 0.8954, 0.7771], ["Be", 0.6046, 0.5519, 0.8111], ["La", 0.6324, 0.6169, 0.5568], ["La", 0.4848, 0.1677, 0.133], ["O", 0.51, 0.3564, 0.0534], ["N", 0.8652, 0.6748, 0.1406], ["N", 0.7736, 0.72, 0.435], ["La", 0.7663, 0.1239, 0.6088], ["La", 0.3616, 0.6088, 0.4301], ["O", 0.1574, 0.2219, 0.6874], ["N", 0.2248, 0.4733, 0.3575], ["La", 0.5952, 0.3748, 0.3533], ["N", 0.3499, 0.1585, 0.9789], ["N", 0.8164, 0.9359, 0.1975], ["O", 0.3782, 0.1849, 0.6586], ["O", 0.3651, 0.6553, 0.0514], ["Be", 0.0935, 0.5067, 0.3533], ["O", 0.6783, 0.5148, 0.9271], ["O", 0.5031, 0.4839, 0.4963], ["O", 0.5133, 0.2794, 0.825], ["O", 0.1377, 0.2404, 0.4534], ["La", 0.229, 0.5691, 0.1718], ["O", 0.7185, 0.2368, 0.2828], ["O", 0.0189, 0.5162, 0.46], ["La", 0.4463, 0.1009, 0.497], ["La", 0.2115, 0.7419, 0.9325], ["O", 0.0902, 0.8978, 0.9222], ["N", 0.2346, 0.6575, 0.5651], ["O", 0.8381, 0.8704, 0.9421], ["O", 0.0168, 0.2315, 0.242]]}, "structure_after_r2scan": {"lattice_angstrom": [[11.974, -0.284, 0.013], [-0.284, 12.426, 0.071], [0.013, 0.071, 12.128]], "sites_fractional": [["La", 0.4981, 0.3663, 0.6568], ["La", 0.9783, 0.5228, 0.8661], ["O", 0.6317, 0.1396, 0.9723], ["N", 0.0253, 0.5267, 0.212], ["La", 0.9905, 0.0673, 0.2646], ["O", 0.7812, 0.2587, 0.7461], ["N", 0.553, 0.9732, 0.1802], ["O", 0.293, 0.3863, 0.6555], ["O", 0.7871, 0.9277, 0.6508], ["La", 0.5733, 0.5388, 0.0906], ["O", 0.9591, 0.079, 0.6963], ["N", 0.7729, 0.4093, 0.4287], ["O", 0.4674, 0.5385, 0.8211], ["La", 0.2033, 0.884, 0.3277], ["La", 0.724, 0.7644, 0.2296], ["La", 0.6738, 0.9616, 0.0136], ["O", 0.5958, 0.2501, 0.543], ["La", 0.0444, 0.374, 0.0876], ["O", 0.9256, 0.2739, 0.5641], ["N", 0.4749, 0.7438, 0.5608], ["La", 0.8428, 0.5587, 0.3264], ["La", 0.8843, 0.2752, 0.3704], ["La", 0.1021, 0.0752, 0.5478], ["La", 0.683, 0.0386, 0.3205], ["O", 0.8555, 0.0833, 0.4342], ["La", 0.8127, 0.4141, 0.6147], ["O", 0.9238, 0.3387, 0.9304], ["N", 0.1611, 0.5492, 0.9152], ["N", 0.4329, 0.2164, 0.3261], ["O", 0.562, 0.9207, 0.8596], ["La", 0.2354, 0.0132, 0.0179], ["Be", 0.2746, 0.2617, 0.6706], ["O", 0.6455, 0.5576, 0.2595], ["La", 0.4422, 0.8074, 0.1586], ["O", 0.2687, 0.98, 0.4831], ["O", 0.9729, 0.7105, 0.8324], ["La", 0.6953, 0.3138, 0.9156], ["La", 0.3096, 0.8274, 0.6162], ["O", 0.6348, 0.6917, 0.7813], ["O", 0.0201, 0.8391, 0.6098], ["O", 0.3289, 0.8527, 0.0162], ["O", 0.0981, 0.7176, 0.1143], ["La", 0.1176, 0.3834, 0.5386], ["La", 0.9671, 0.862, 0.0875], ["N", 0.006, 0.4708, 0.6902], ["N", 0.6208, 0.7508, 0.0529], ["La", 0.9802, 0.2477, 0.7674], ["La", 0.7722, 0.6977, 0.9322], ["La", 0.3694, 0.3492, 0.9657], ["O", 0.0454, 0.9458, 0.4], ["O", 0.6193, 0.0138, 0.5075], ["La", 0.595, 0.8781, 0.6639], ["O", 0.6537, 0.4931, 0.6962], ["Be", 0.9945, 0.6399, 0.1494], ["La", 0.0265, 0.6474, 0.5896], ["N", 0.2416, 0.3762, 0.1107], ["La", 0.2475, 0.2849, 0.2859], ["O", 0.3058, 0.7424, 0.7941], ["La", 0.8759, 0.8778, 0.4833], ["La", 0.2779, 0.5517, 0.7517], ["O", 0.4358, 0.9728, 0.6692], ["N", 0.1398, 0.9857, 0.1824], ["La", 0.4749, 0.1044, 0.8312], ["O", 0.3128, 0.7211, 0.2917], ["La", 0.4757, 0.7356, 0.8918], ["La", 0.9459, 0.9039, 0.7764], ["Be", 0.6067, 0.5551, 0.8036], ["La", 0.624, 0.6289, 0.5522], ["La", 0.5046, 0.1667, 0.1426], ["O", 0.5365, 0.3512, 0.0679], ["N", 0.8683, 0.6886, 0.1305], ["N", 0.7941, 0.7078, 0.4422], ["La", 0.7687, 0.1213, 0.6039], ["La", 0.3436, 0.5953, 0.441], ["O", 0.152, 0.2232, 0.6693], ["N", 0.2117, 0.4624, 0.3565], ["La", 0.5891, 0.3531, 0.3691], ["N", 0.369, 0.1591, 0.985], ["N", 0.8308, 0.9355, 0.2147], ["O", 0.377, 0.1944, 0.6646], ["O", 0.4065, 0.6269, 0.07], ["Be", 0.0838, 0.5034, 0.3333], ["O", 0.6815, 0.52, 0.9198], ["O", 0.5023, 0.4893, 0.4915], ["O", 0.5262, 0.2892, 0.829], ["O", 0.11, 0.2101, 0.4214], ["La", 0.2353, 0.5719, 0.1555], ["O", 0.7089, 0.2164, 0.2805], ["O", 0.0065, 0.5136, 0.4394], ["La", 0.4439, 0.1025, 0.5065], ["La", 0.1646, 0.7451, 0.9268], ["O", 0.0892, 0.9251, 0.9197], ["N", 0.2147, 0.6417, 0.5794], ["O", 0.8362, 0.883, 0.9417], ["O", 0.0076, 0.2488, 0.2117]]}, "run_times": ["r²SCAN and HSE06 on the channel's crystal in our DFT code (4 atoms): 11 s on 16 vCPUs (Intel Xeon).", "melt, quench and vibrations of the glass with PET-MAD, 6 runs (95 atoms): 793 to 861 s each on 4 vCPUs (Intel Xeon).", "r²SCAN relaxation of the glass in our DFT code, 6 runs (95 atoms): 405 to 905 s each on 16 vCPUs (Intel Xeon).", "levels of the glass in our DFT code, once with HSE06 and twice with dielectric-dependent PBE0, 6 runs (95 atoms): 478 to 584 s each on 16 vCPUs (Intel Xeon).", "melt and quench of the insulator on the channel with PET-MAD, 10 runs (282 atoms): 1,206 to 2,234 s each on 16 vCPUs (AMD EPYC).", "r²SCAN relaxation of the stack in our DFT code, 10 runs (372 atoms): 878 to 3,690 s each on 16 vCPUs (Intel Xeon)."]}